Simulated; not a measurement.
{"material": "amorphous Ge₂₄As₂₂S₂₉Se₂₅", "family": "selector and phase-change alloys", "design": {"base": "Ge", "second": "As", "second_percent": 22, "third": "S", "third_percent": 29, "fourth": "Se", "fourth_percent": 25}, "nominal_atomic_percent": {"As": 22.0, "Ge": 24.0, "S": 29.0, "Se": 25.0}, "method": "One cell of this glass, which learned potentials quenched from the melt and DFT then relaxed. One cell's values scatter about the glass's. The melts were cooled under a load, which was chosen to bring six trial glasses near their measured densities. So fast a quench leaves more disorder than a real glass has, and the composition may really crystallise or unmix. VASP then calculated the cells in r²SCAN+rVV10 at one k-point, without spin. A cell counts as relaxed if no force is over 0.15 eV/Å. A learned potential proposes how the ions follow a strain or a field, and directions in which it slides are pinned. That can leave one cell's modulus a fifth too high. The moduli are Voigt's averages, an upper bound. Neighbours are counted within 0.4 Å of the sum of their covalent radii but not across four-membered rings, and their means are over the atoms. The mean bond length averages each kind of bond's median. The formation energy is from the elements' crystals and molecules, whose runs had their own cutoff and k-meshes, with no correction. The electrons' responses are plain r²SCAN's. The spectrum is of independent electrons on a finer mesh, with the empty bands raised by HSE06's shift. Tauc's line is fitted where α is 100,000 to 400,000 per cm. The index is at 1550 nm, from that spectrum alone. The index leaves out the defects' absorption, below the Tauc gap or under 0.25 eV in r²SCAN. A nearly gapless cell's index can be a fifth from the others'.", "check_against_measurements": {"summary": "Against measurements on chalcogenide films and glasses, this method's mean error, and its root-mean-square error in a change, were: density 3% low and 4% (32 cases, and 1 with no value); Young's modulus 14% low and 20% (32 cases); index 7% high and 11% (18 cases); dielectric constant κ 4% high and 24% (8 cases, and 2 with no value); Tauc gap 22% low and 29% (27 cases). Over amorphous materials of all sorts, they were 1% high and 2% for 50 bond lengths, and 1% high and 13% for 53 coordination numbers. Between like materials the Tauc gap did no better than predicting no change. There were too few cases to judge dielectric constant κ. No formation energy or thermal conductivity was compared.", "properties": {"density": {"bar": "met", "least_change_taken_as_resolved": "10%"}, "Young's modulus": {"bar": "missed, with an error in a change of 20%, against a bar of 13% and 44% for predicting no change", "least_change_taken_as_resolved": "22%"}, "refractive index": {"bar": "missed, with an error in a change of 11%, against a bar of 3.5% and 22% for predicting no change", "least_change_taken_as_resolved": "13%"}, "mean bond length": {"bar": "missed, with an error in a change of 2.7% among films, against a bar of 2% and 22% for predicting no change", "least_change_taken_as_resolved": "4%"}, "mean coordination number": {"bar": "missed, with an error in a change of 13% (15% among films), against a bar of 10% and 69% for predicting no change", "least_change_taken_as_resolved": "17%"}}, "failed": {"Tauc gap, between like materials": "an error in a change of 29%, against a bar of 9% and 24% for predicting no change"}}, "atoms_in_the_cell": {"As": 22, "Ge": 24, "S": 29, "Se": 25}, "density_g_per_cm3": 3.693, "youngs_modulus_gpa": 16.3, "mean_coordination": 2.68, "mean_bond_length_angstrom": 2.346, "formation_energy_ev_per_atom": -0.152, "static_dielectric_constant": 8.331, "refractive_index": 2.524, "tauc_gap_ev": 1.701, "bulk_modulus_gpa": 12.224, "shear_modulus_gpa": 6.378, "electronic_dielectric_constant": 6.151, "hse06_gap_between_levels_at_gamma_ev": 1.763, "failures": [], "structure_from_the_learned_potential": {"cubic_cell_side_angstrom": 14.021, "positions_angstrom": {"As": [[5.755, 7.817, 9.785], [2.228, 3.649, 1.5], [9.578, 13.052, 4.523], [12.513, 0.757, 4.303], [7.161, 3.954, 8.264], [11.05, 2.115, 5.792], [7.668, 6.171, 7.244], [10.928, 4.675, 5.617], [1.38, 8.324, 11.176], [3.474, 10.999, 2.503], [4.787, 5.616, 10.578], [1.571, 13.523, 9.376], [8.466, 5.114, 5.109], [1.361, 2.824, 8.048], [2.328, 1.752, 10.124], [5.679, 0.806, 11.323], [1.906, 10.195, 12.734], [8.884, 1.464, 4.818], [3.373, 4.691, 3.553], [12.964, 8.073, 11.762], [3.2, 11.826, 10.142], [11.079, 10.466, 9.262]], "Ge": [[6.68, 12.977, 9.968], [12.799, 8.835, 8.584], [1.682, 13.809, 12.831], [0.086, 0.626, 6.188], [1.157, 11.574, 5.094], [9.284, 8.806, 9.065], [5.101, 5.267, 0.479], [3.969, 13.176, 12.014], [4.689, 9.585, 5.698], [8.431, 11.697, 7.298], [7.267, 7.585, 1.232], [0.765, 8.014, 5.765], [7.557, 9.879, 11.975], [10.41, 6.987, 2.773], [10.679, 1.171, 13.181], [10.569, 3.156, 10.22], [10.382, 8.565, 13.992], [1.319, 9.633, 2.575], [8.381, 0.482, 1.695], [13.827, 0.648, 0.864], [4.247, 9.729, 13.686], [3.542, 6.828, 7.446], [11.883, 4.47, 12.384], [5.285, 2.234, 2.175]], "S": [[1.376, 6.386, 7.134], [6.356, 6.611, 13.295], [5.397, 9.456, 11.401], [5.042, 11.947, 13.506], [9.801, 4.715, 11.628], [8.086, 13.655, 8.377], [2.155, 9.788, 6.105], [1.227, 12.927, 0.829], [11.609, 3.021, 0.051], [4.967, 3.195, 4.141], [8.704, 8.162, 11.15], [0.738, 1.81, 13.225], [4.985, 9.656, 3.383], [7.533, 9.793, 8.07], [3.839, 8.534, 8.846], [13.771, 10.942, 3.534], [12.566, 6.977, 9.807], [9.413, 12.646, 2.345], [12.696, 8.48, 6.35], [9.42, 6.46, 0.784], [3.287, 1.684, 1.428], [12.747, 3.677, 10.471], [13.423, 1.65, 8.063], [8.5, 0.774, 13.539], [0.046, 12.458, 6.76], [4.627, 7.231, 5.597], [8.239, 11.81, 11.165], [6.429, 3.478, 0.741], [4.182, 4.958, 8.463]], "Se": [[8.799, 7.381, 4.432], [11.908, 13.465, 0.174], [13.76, 2.079, 2.769], [0.818, 9.751, 9.314], [3.026, 12.689, 4.239], [10.784, 11.47, 7.122], [4.992, 12.009, 8.61], [0.977, 7.44, 3.499], [4.634, 6.41, 2.482], [11.771, 5.154, 3.384], [2.268, 1.561, 6.174], [8.059, 9.879, 0.265], [6.93, 4.519, 10.587], [11.25, 9.088, 2.246], [6.191, 0.084, 2.438], [9.791, 6.664, 8.19], [0.63, 9.02, 0.399], [10.478, 0.883, 10.856], [9.37, 2.354, 2.665], [4.585, 1.683, 9.382], [0.159, 12.947, 11.192], [7.529, 11.947, 5.156], [13.133, 6.212, 13.339], [9.424, 3.056, 8.166], [3.037, 4.757, 13.529]]}}, "structure_relaxed_by_dft": {"cubic_cell_side_angstrom": 14.145, "positions_angstrom": {"As": [[5.766, 7.899, 9.903], [2.347, 3.641, 1.635], [9.656, 13.206, 4.653], [12.538, 0.809, 4.289], [7.21, 4.041, 8.304], [11.112, 2.173, 5.825], [7.746, 6.261, 7.285], [11.013, 4.722, 5.649], [1.422, 8.393, 11.303], [3.491, 10.993, 2.509], [4.853, 5.643, 10.665], [1.649, 13.692, 9.349], [8.536, 5.142, 5.167], [1.487, 2.853, 7.972], [2.425, 1.782, 10.074], [5.762, 0.842, 11.335], [1.748, 10.306, 12.911], [8.921, 1.509, 4.876], [3.597, 4.634, 3.675], [13.131, 8.161, 11.889], [3.168, 11.973, 10.283], [11.157, 10.528, 9.36]], "Ge": [[6.706, 13.049, 10.073], [12.915, 8.912, 8.705], [1.688, 14.058, 12.882], [0.048, 0.687, 6.126], [1.15, 11.671, 5.092], [9.344, 8.886, 9.157], [5.206, 5.243, 0.546], [3.983, 13.41, 12.079], [4.693, 9.698, 5.778], [8.504, 11.776, 7.391], [7.315, 7.621, 1.183], [0.815, 8.132, 5.899], [7.567, 9.937, 12.069], [10.445, 6.982, 2.765], [10.756, 1.242, 13.283], [10.619, 3.257, 10.301], [10.428, 8.59, 14.101], [1.355, 9.634, 2.635], [8.518, 0.445, 1.734], [13.949, 0.687, 0.846], [4.13, 9.995, 13.828], [3.598, 6.91, 7.557], [11.957, 4.531, 12.484], [5.423, 2.18, 2.169]], "S": [[1.424, 6.495, 7.269], [6.339, 6.637, 13.402], [5.404, 9.504, 11.534], [5.016, 12.143, 13.596], [9.891, 4.845, 11.696], [8.146, 13.72, 8.494], [2.126, 9.954, 6.264], [1.237, 13.091, 0.741], [11.653, 3.094, 0.051], [5.184, 3.122, 4.175], [8.721, 8.221, 11.231], [0.757, 1.922, 13.393], [5.021, 9.724, 3.434], [7.59, 9.87, 8.149], [3.833, 8.61, 8.966], [13.895, 10.932, 3.553], [12.662, 7.057, 9.947], [9.66, 12.809, 2.48], [12.846, 8.552, 6.467], [9.481, 6.47, 0.762], [3.372, 1.662, 1.502], [12.819, 3.662, 10.597], [13.606, 1.79, 8.001], [8.606, 0.716, 13.692], [14.11, 12.622, 6.685], [4.665, 7.336, 5.695], [8.262, 11.881, 11.28], [6.52, 3.423, 0.675], [4.282, 5.011, 8.533]], "Se": [[8.832, 7.406, 4.423], [12.038, 13.654, 0.091], [13.892, 2.078, 2.791], [0.731, 9.934, 9.554], [3.022, 12.757, 4.195], [10.854, 11.519, 7.19], [5.011, 12.003, 8.784], [1.12, 7.476, 3.664], [4.867, 6.353, 2.601], [11.776, 5.114, 3.369], [2.274, 1.525, 6.066], [8.051, 9.931, 0.242], [7.03, 4.592, 10.64], [11.346, 9.059, 2.231], [6.315, 0.009, 2.435], [9.871, 6.754, 8.247], [0.863, 8.807, 0.482], [10.38, 1.0, 10.955], [9.421, 2.364, 2.71], [4.704, 1.672, 9.337], [0.165, 13.314, 11.179], [7.585, 12.101, 5.247], [13.211, 6.257, 13.459], [9.478, 3.104, 8.234], [3.09, 4.79, 13.797]]}}, "run_times": ["melt and quench on a learned NEP in LAMMPS, and an anneal on PET-MAD-S 1.6, 6 runs (100 atoms): 1,397 to 1,428 s each on 4 vCPUs (AMD EPYC).", "r²SCAN+rVV10 relaxation in VASP, 6 runs (100 atoms): 329 to 1,919 s each on 16 vCPUs (AMD EPYC).", "r²SCAN response to a field in VASP, 4 runs (100 atoms): 1,949 to 3,004 s each on 16 vCPUs (AMD EPYC).", "r²SCAN+rVV10 force constants in VASP, 4 runs (100 atoms): 529 to 1,184 s each on 16 vCPUs (AMD EPYC, Intel Xeon).", "r²SCAN+rVV10 elastic constants in VASP, 6 runs (100 atoms): 561 to 1,494 s each on 16 vCPUs (AMD EPYC, Intel Xeon).", "HSE06 levels in VASP, 4 runs (100 atoms): 161 to 189 s each on 16 vCPUs (AMD EPYC, Intel Xeon).", "r²SCAN optical spectrum in VASP, 4 runs (100 atoms): 459 to 849 s each on 16 vCPUs (AMD EPYC)."]}